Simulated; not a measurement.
{"formula": "CaSn(CO3)2", "space_group": "R-3", "property": "phonon spectrum", "method": {"name": "harmonic phonons by finite displacements in r²SCAN", "program": "Our DFT code for the forces and phonopy 4.13 for the interpolation, with our own scripts for the force constants and sums", "known_error": "In our tests of r²SCAN, 11 of 136 crystals with a measured structure had an imaginary mode, and in 7 crystals whose lowest mode was at 20i to 73i cm⁻¹, VASP's lay within 9 cm⁻¹ of it."}, "notes": ["The force constants are from frozen waves at 4 distinct wavevectors, on a superlattice that is at least 10 Å across.", "The LO–TO splitting is from Born charges and ε∞ found by perturbation theory in our DFT code with r²SCAN.", "The optical frequencies at Γ are without the shift of the longitudinal modes.", "The zone's boundary is listed only where a wave doubles the cell.", "The dispersion's lines are in the reciprocal axes of the conventional cell, and run from Γ up to the wave that doubles the primitive cell. A point with * is interpolated, which is least sure for the lowest branches, and can make a real mode imaginary. At ζ = 0 the longitudinal modes have their shift for that direction.", "A negative frequency is an imaginary one.", "Wavevectors q are in the reciprocal axes of the conventional cell.", "The values leave out spin–orbit coupling.", "The remaining notes are on the crystal's structure and ground state.", "The gap in r²SCAN is typically 20 to 30% too narrow, by our tests."], "caution": "Some of these results are doubtful; see the notes after them.", "values": {"has_imaginary_modes": true, "most_imaginary_frequency_cm-1": -97, "most_imaginary_at": "q = (0, 1/2, 1)", "highest_frequency_cm-1": 1520, "optical_frequencies_at_gamma_cm-1": [-58, -58, 50, 97, 97, 139, 139, 143, 152, 260, 260, 268, 268, 272, 307, 685, 685, 693, 693, 845, 848, 1086, 1088, 1376, 1376, 1423, 1423], "highest_longitudinal_frequency_at_gamma_cm-1": 1520, "frequencies_at_zone_boundary_cm-1": {"q = (0, 1/2, 1)": [-97, -56, 52, 68, 81, 85, 110, 112, 128, 158, 165, 185, 235, 261, 276, 276, 283, 285, 686, 688, 689, 696, 847, 847, 1087, 1088, 1397, 1409, 1415, 1506], "q = (1/2, 0, 1/2)": [-78, 41, 52, 70, 91, 97, 114, 116, 137, 164, 173, 178, 206, 209, 253, 288, 296, 309, 686, 689, 689, 696, 846, 848, 1087, 1088, 1393, 1425, 1445, 1477], "q = (0, 0, 3/2)": [52, 52, 70, 70, 80, 80, 96, 110, 111, 166, 166, 183, 199, 199, 290, 290, 298, 377, 685, 685, 693, 693, 851, 852, 1087, 1088, 1386, 1386, 1411, 1411]}, "dispersion_cm-1": {"(ζ, 0, 0)": {"ζ = 0": [-58, 0, 0, 0, 50, 71, 97, 139, 139, 143, 144, 152, 260, 260, 268, 272, 307, 345, 685, 687, 693, 693, 845, 848, 1086, 1088, 1376, 1423, 1423, 1520], "ζ = 3/4*": [-19, 47, 55, 63, 72, 88, 107, 123, 136, 148, 171, 179, 208, 238, 270, 281, 300, 320, 680, 688, 693, 697, 847, 848, 1084, 1088, 1403, 1403, 1443, 1448], "ζ = 3/2": [-97, -56, 52, 68, 81, 85, 110, 112, 128, 158, 165, 185, 235, 261, 276, 276, 283, 285, 686, 688, 689, 696, 847, 847, 1087, 1088, 1397, 1409, 1415, 1506]}, "(ζ, ζ, 0)": {"ζ = 0": [-58, 0, 0, 0, 50, 71, 97, 139, 139, 143, 144, 152, 260, 260, 268, 272, 307, 345, 685, 687, 693, 693, 845, 848, 1086, 1088, 1376, 1423, 1423, 1520], "ζ = 1/3*": [-58, -33, 19, 73, 85, 94, 122, 132, 143, 155, 174, 178, 211, 226, 262, 275, 289, 293, 676, 690, 693, 699, 847, 847, 1088, 1088, 1401, 1413, 1460, 1463], "ζ = 1/2": [-97, -56, 52, 68, 81, 85, 110, 112, 128, 158, 165, 185, 235, 261, 276, 276, 283, 285, 686, 688, 689, 696, 847, 847, 1087, 1088, 1397, 1409, 1415, 1506]}, "(0, 0, ζ)": {"ζ = 0": [-58, -58, 0, 0, 0, 58, 97, 97, 139, 139, 143, 201, 260, 260, 268, 268, 307, 375, 685, 685, 693, 693, 848, 855, 1086, 1088, 1376, 1376, 1423, 1423], "ζ = 3/4*": [-7, -7, 43, 43, 62, 79, 92, 92, 134, 145, 145, 194, 231, 231, 284, 284, 303, 376, 685, 685, 693, 693, 849, 854, 1087, 1088, 1380, 1380, 1418, 1418], "ζ = 3/2": [52, 52, 70, 70, 80, 80, 96, 110, 111, 166, 166, 183, 199, 199, 290, 290, 298, 377, 685, 685, 693, 693, 851, 852, 1087, 1088, 1386, 1386, 1411, 1411]}}, "density_of_states": {"bin_width_cm-1": 100, "percent_of_modes": [16, 20, 17, 3, 0, 0, 13, 0, 7, 0, 7, 0, 0, 2, 10, 1], "percent_imaginary": 4.5}, "mean_frequency_cm-1": null, "zero_point_energy_meV_per_atom": null, "vibrational_entropy_J_per_K_mol_atoms": null, "isochoric_heat_capacity_J_per_K_mol_atoms": null}, "structure": {"cell": {"a": 5.108, "c": 17.47}, "sites": [["Ca", "3a", 0, 0, 0], ["Sn", "3b", 0, 0, 0.5], ["C", "6c", 0, 0, 0.2528], ["O", "18f", 0.0253, 0.2637, 0.7474]], "relaxed_in": "r²SCAN", "starting_structure": "a calculated one from the Alexandria database"}, "ground_state": {"method": "r²SCAN", "program": "our DFT code", "energy_above_hull_meV_per_atom": 112, "magnetic_order": "none"}, "repeats": [{"of": "harmonic phonons", "report": ["Where the record gives no value, any figure that this repeat has for it isn't a value either.", "VASP repeated the harmonic phonons with r²SCAN, on our DFT code's structure, at all its wavevectors. The Born charges and ε∞ are our DFT code's.", "Stability of the harmonic phonons in r²SCAN: there are imaginary modes at 3 of the 4 wavevectors that were calculated. The lowest mode is 94i cm⁻¹ at q = (0, 1/2, 1). It has 72% of its kinetic energy on O and 11% on Ca. O moves furthest. So the crystal would distort at 0 K, unless zero-point motion prevents it. Heat can make such a structure stable, which harmonic phonons can't show. Here q is in the reciprocal axes of the conventional cell.", "At Γ the optical modes are at 55i (×2), 47, 98 (×2), 139 (×2), 142, 154, 259 (×2), 266 (×2), 271, 307, 686 (×2), 694 (×2), 845, 848, 1085, 1087, 1368 (×2) and 1416 (×2) cm⁻¹. That is without the field of a longitudinal wave, with which the highest is 1513 cm⁻¹. No mode elsewhere is higher.", "On the zone's boundary, where a wave doubles the cell, the lowest mode at each point is 94i cm⁻¹ at q = (0, 1/2, 1), 75i cm⁻¹ at q = (1/2, 0, 1/2) and 54 cm⁻¹ at q = (0, 0, 3/2).", "The following don't count as values, since they need every mode to be real. With every imaginary mode, which is 4.4% of all, taken as a real one of the same size, the sums over the zone give a mean frequency of 505 cm⁻¹, a zero-point energy of 93.9 meV per atom, and at 298 K an entropy of 23.5 and a heat capacity of 16.4 J/(K·mol of atoms). The lowest gap in the spectrum runs from 376 to 677 cm⁻¹.", "For this check both codes moved the atoms by about 0.025 Å, and not the first run's 0.003, so our test by energy that the electrons kept their state is looser. VASP's energy at rest isn't tested, since the codes' energies can't be compared.", "VASP repeated the forces on our DFT code's structure. VASP finds a mode of 94i cm⁻¹ at q = (0, 1/2, 1), so it gives no value that needs every mode to be real."], "run_times": {"this_calculation": ["Our DFT code, r²SCAN single point, 12 runs (10 atoms, 128 k-points): 17 to 19 s each on 4 vCPUs (Intel Xeon), summing to 3.5 min.", "Our DFT code, r²SCAN single point, 38 runs (20 atoms, 64 k-points): 5 to 18 s each on 16 vCPUs, summing to 5.6 min.", "phonopy, phonon spectrum and thermal properties from given force constants (10 atoms): 4 s on 4 vCPUs (AMD EPYC)."]}}], "notes_on_the_results": {"notes": ["There are imaginary modes at 3 of the 4 wavevectors that were calculated. The lowest calculated mode is 97i cm⁻¹ at q = (0, 1/2, 1). It has 72% of its kinetic energy on O and 11% on Ca. O moves furthest. So the crystal would distort at 0 K, unless zero-point motion prevents it. Heat can make such a structure stable, which harmonic phonons can't show.", "The sums over the modes don't count as values, since they need every mode to be real. With every imaginary mode, which is 4.5% of all, taken as a real one of the same size, the sums over the zone give a mean frequency of 506 cm⁻¹, a zero-point energy of 94.1 meV per atom, and at 298 K an entropy of 23.4 and a heat capacity of 16.4 J/(K·mol of atoms). The lowest gap in the spectrum runs from 377 to 676 cm⁻¹."]}, "run_times": {"this_property": ["Our DFT code, r²SCAN single point, 13 runs (10 atoms, 128 k-points): 7 to 21 s each on 4 vCPUs, summing to 3.4 min.", "Our DFT code, r²SCAN single point, 38 runs (20 atoms, 64 k-points): 7 to 12 s each on 16 vCPUs, summing to 5.5 min.", "Our DFT code, r²SCAN DFPT permittivity and Born charges with their ground state (10 atoms, 81 k-points, further k-points of its own for the field's response): 8 s on 16 vCPUs (AMD EPYC).", "phonopy, phonon spectrum and thermal properties from given force constants (10 atoms): 5 s on 4 vCPUs (AMD EPYC).", "phonopy, phonon density of states from given force constants (10 atoms): 3 s on 4 vCPUs (AMD EPYC).", "phonopy, phonon dispersion from given force constants (10 atoms): 2 s on 4 vCPUs (AMD EPYC).", "Together these used 1.8 vCPU-hours."]}}